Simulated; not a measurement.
{"formula": "PaCoGeH", "space_group": "P-6m2", "property": "orbital make-up of the electronic states", "method": {"name": "r²SCAN, with Löwdin's projections of the states", "program": "our DFT code", "known_error": "In our tests on 61 crystals, our DFT code and VASP agreed within 0.05 eV on a centre and 1 point on a share nine times in ten, but another choice of orbitals often changes a share by 10 to 60% of itself, and typically moves a centre by 0.1 eV, or by 0.3 for an early metal's d and 0.7 for a metal's p."}, "notes": ["Our DFT code projects the states on free atoms' orbitals, made orthogonal by Löwdin's method, and our own script averages over energy, so counts and shares are approximate.", "A shell's centre is the mean energy of the middle 80% of its filled states, over all its element's atoms, and its marks are the means around their 10% and 90% points. Its count includes its share of the bonds, so a formally empty shell has one too.", "Energies are from the Fermi level, and states are counted down to −12 eV, or −17 for Pa 6d, Ge 4s and Ge 4p. A shell may have gaps between its marks, so its centre is a mean and needn't be a level. Weight in a distant band can pull a mark far out, and the centre too.", "In reality the 5f states of Pa are much changed by spin–orbit coupling and by correlation, which are left out, so their figures are only a rough guide.", "Densities of states are of both spins, and are converged to about 5%, except beside narrow peaks and in dips. Those at the Fermi level are averaged over about 0.1 eV, so beside a steep edge they take in its tail.", "The rest of the states lies in shells that aren't named, such as most elements' outer s, or in no orbital, as between the atoms. Most metals' empty p shells aren't projected on, so their neighbours' counts and shares take in part of that weight.", "The d shell of Pa is wide enough to take in part of the neighbours' states, so its weight in the filled states and at the Fermi level can be too high.", "The remaining notes are on the crystal's structure and ground state.", "Few compounds of Pa have been made, so a missing competing phase is likelier than usual.", "DFT can miss strong correlation in the 5f bands of protactinium, so the real states at the Fermi level may be quite different.", "r²SCAN can give a metal moments that are too large, or that the real one lacks, and can choose the wrong order."], "values": {"filled_shells": {"Pa 6d": {"electrons_per_atom": 3.1, "centre_eV": -3.57, "lower_mark_eV": -8.3, "upper_mark_eV": -0.7}, "Pa 5f": {"electrons_per_atom": 1.7, "centre_eV": -1.3, "lower_mark_eV": -4.0, "upper_mark_eV": -0.2}, "Co 3d": {"electrons_per_atom": 7.8, "centre_eV": -2.05, "lower_mark_eV": -3.8, "upper_mark_eV": -0.8}, "Ge 4s": {"electrons_per_atom": 1.2, "centre_eV": -8.79, "lower_mark_eV": -9.6, "upper_mark_eV": -5.2}, "Ge 4p": {"electrons_per_atom": 2.7, "centre_eV": -2.74, "lower_mark_eV": -4.9, "upper_mark_eV": -0.6}, "H 1s": {"electrons_per_atom": 1.0, "centre_eV": -6.11, "lower_mark_eV": -7.2, "upper_mark_eV": -2.9}}, "states_at_the_fermi_level_per_eV_per_atom": 0.34, "mean_states_per_eV_per_atom_in_ranges_from_the_fermi_level": {"−1.5 to 0 eV": 0.86, "−0.3 to 0 eV": 0.6, "0 to 0.3 eV": 0.38, "0 to 1.5 eV": 1.84}, "shares_at_the_fermi_level_percent": {"Pa 5f": 38, "Pa 6d": 24, "Co 3d": 20, "Ge 4p": 14, "the rest": 2}, "states_at_the_fermi_level_per_eV_per_atom_of_its_element": {"Pa 6d": 0.33, "Pa 5f": 0.51, "Co 3d": 0.27, "Ge 4s": 0.006, "Ge 4p": 0.19, "H 1s": 0.007}}, "structure": {"cell": {"a": 4.173, "c": 3.66}, "sites": [["Pa", "1a", 0, 0, 0], ["Co", "1d", "1/3", "2/3", 0.5], ["Ge", "1f", "2/3", "1/3", 0.5], ["H", "1c", "1/3", "2/3", 0]], "relaxed_in": "r²SCAN", "starting_structure": "a calculated one from the Alexandria database"}, "ground_state": {"method": "r²SCAN", "program": "our DFT code", "energy_above_hull_meV_per_atom": 0, "magnetic_order": "antiferromagnetic"}, "notes_on_the_results": {"notes": ["Within 1.5 eV of the Fermi level the density of states, per eV and atom and averaged over about 0.1 eV, is highest (4.16) at +1.30 eV. Within 1.5 eV of the Fermi level it is lowest (0.34) at the Fermi level."]}, "run_times": {"this_property": ["Our DFT code, r²SCAN single point with density of states (8 atoms, 10×10×10 k-mesh, 18×18×18 k-mesh for the density of states, spin-polarised): 3.9 min on 16 vCPUs (Intel Xeon)."]}}